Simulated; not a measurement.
{"formula": "Ca2LaNi3Pt6", "space_group": "R-3m", "property": "relaxed structure and formation energy", "method": {"name": "r²SCAN", "program": "our DFT code", "known_error": "On magnetic metals in our tests, it missed measured formation enthalpies by 0.08 eV per atom and volumes by 2% on average. Its competing phases and elements may have used any of our builds. Put on one zero, their energies agreed within 0.13 meV per atom in nine of ten, but about one magnetic run in fifty ended in another state."}, "notes": ["A learned potential took the relaxation's first steps, and DFT finished it. No distortion of lower symmetry was looked for, except any that an order of spins or orbitals brings, so the crystal may be unstable against one.", "The values with spin–orbit coupling rest on a further run, with no atom moved and the spins started along c. All the others leave it out. In our tests on six compounds, our DFT code and VASP differed by 0.01 eV per atom on average in the coupling's effect on the formation energy.", "The hull is built from a list of measured and predicted phases of these elements, in the same method. Most of those were relaxed by a learned potential and then loosely by DFT, which in a few left the potential's cell as it was.", "In our tests the cohesive energies of 22 transition metals missed by 0.4 eV per atom on average, and a compound carries its elements' errors in proportion.", "The states at the Fermi level are averaged over about 0.1 eV.", "A label such as Ni1 counts that element's sites, in the structure's order.", "The formation energy is relative to fcc Ca, double hcp La, ferromagnetic fcc Ni and fcc Pt.", "Our list of phases has no other structure of this formula, so none was compared.", "r²SCAN can give a metal moments that are too large, or that the real one lacks, and can choose the wrong order."], "structure": {"cell": {"a": 5.383, "c": 24.789}, "sites": [["Ca", "6c", 0, 0, 0.1429], ["La", "3a", 0, 0, 0], ["Ni", "3b", 0, 0, 0.5], ["Ni", "6c", 0, 0, 0.3328], ["Pt", "18h", 0.1667, 0.8333, 0.251]], "relaxed_in": "r²SCAN", "before_relaxation": {"source": "a calculated one from the Open Quantum Materials Database", "space_group": "R-3m", "cell": {"a": 5.405, "c": 25.06}, "sites": [["Ca", "6c", 0, 0, 0.1428], ["La", "3a", 0, 0, 0], ["Ni", "3b", 0, 0, 0.5], ["Ni", "6c", 0, 0, 0.3329], ["Pt", "18h", 0.1664, 0.8336, 0.2505]]}}, "values": {"formation_energy_eV_per_atom": -0.785, "energy_above_hull_meV_per_atom": 30, "cohesive_energy_eV_per_atom": 5.46, "band_gap_eV": 0.0, "states_at_fermi_level_per_eV_per_atom": 0.57, "unenhanced_sommerfeld_coefficient_mJ_per_K2_per_mol_of_atoms": 1.35, "density_g_per_cm3": 12.54, "volume_Å3_per_atom": 17.28, "magnetic_order": "ferromagnetic", "kind_of_order_is_decided_in_this_method": true, "net_moment_μB_per_formula_unit": 1.59, "formation_energy_with_spin_orbit_eV_per_atom": -0.772, "band_gap_with_spin_orbit_eV": 0.0, "states_at_fermi_level_with_spin_orbit_per_eV_per_atom": 0.62, "dimensions_of_bonding": 3, "is_polar": false, "nearest_neighbours_Å": {"Ni–Pt": 2.56, "Ca–Pt": 3.08, "La–Ni": 3.11}, "neighbours": {"Ca": "9 Pt (6 at 3.08 and 3 at 3.10 Å), 3 Ni at 3.16 Å, 3 Ca at 3.32 Å and 1 La at 3.54 Å", "La": "6 Ni at 3.11 Å, 12 Pt at 3.38 Å and 2 Ca at 3.54 Å", "Ni1": "6 Pt at 2.60 Å and 6 Ca at 3.16 Å [icosahedron]", "Ni2": "6 Pt (3 at 2.56 and 3 at 2.57 Å), 3 La at 3.11 Å and 3 Ni at 3.11 Å", "Pt": "3 Ni (1 at 2.56, 1 at 2.57 and 1 at 2.60 Å), 4 Pt at 2.69 Å, 3 Ca (2 at 3.08 and 1 at 3.10 Å) and 2 La at 3.38 Å [icosahedron]"}, "lowest_mixture_of_other_formulas": [{"formula": "CaPt2", "space_group": "Fd-3m", "share_of_atoms": 0.5, "formation_energy_eV_per_atom": -1.024, "structure_is_from": "the Materials Project"}, {"formula": "LaNi3Pt2", "space_group": "Cmmm", "share_of_atoms": 0.5, "formation_energy_eV_per_atom": -0.605, "structure_is_by_analogy": true}], "energy_above_that_mixture_meV_per_atom": 30}, "run_times": {"relaxation_and_ground_state": ["The learned potential PET-OMat, first guess at the structure, which DFT may not use (12 atoms): 8 s on 4 vCPUs (AMD EPYC).", "Our DFT code, r²SCAN single point, 6 runs (12 atoms): from 12 s (256 k-points, light settings) to 39 s (256 k-points, spin-polarised, light settings) on 4 vCPUs (AMD EPYC), summing to 2.3 min.", "Our DFT code, r²SCAN single point, 9 runs (spin-polarised): from 16 s (12 atoms, 500 k-points) to 42 s (24 atoms, 128 k-points, light settings) on 16 vCPUs (AMD EPYC), summing to 4.2 min.", "Our DFT code, r²SCAN relaxation, 2 runs (12 atoms, 196 k-points, spin-polarised, 4 steps): 13 to 20 s each on 16 vCPUs (AMD EPYC).", "Our DFT code, r²SCAN single point with band energies (12 atoms, 500 k-points, bands at 150 k-points, spin-polarised): 34 s on 16 vCPUs (AMD EPYC).", "Our DFT code, r²SCAN single point with density of states (12 atoms, 108 k-points, 864-point k-mesh for the density of states, spin-polarised): 18 s on 16 vCPUs (AMD EPYC).", "Our DFT code, r²SCAN+SOC single point with density of states (12 atoms, 108 k-points, 864-point k-mesh for the density of states): 42 s on 16 vCPUs (AMD EPYC).", "Together these used 1.8 vCPU-hours."]}}